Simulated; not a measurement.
{"material": "GaN with Zn on 16.7% of the cation sites and Ge on 16.7% of the cation sites, stress-free", "series": ["GaN with 8 Zn on cation sites and 8 X on cation sites, in a cell of 48 formula units, stress-free: the element X changes", "GaN with 8 X on cation sites and 8 Ge on cation sites, in a cell of 48 formula units, stress-free: the element X changes", "GaN with n Zn on cation sites and n Ge on cation sites, in a cell of 48 formula units, stress-free: the number n changes"], "method": "Plane-wave PAW DFT in our DFT code, with static nuclei, in a neutral periodic cell of 48 formula units, Ga32Zn8Ge8N48. Structures were searched with the learned potential PET-MAD, which also proposed the steps, and relaxed on r²SCAN+rVV10's forces at the k-point (¼, ¼, ¼). Values in r²SCAN, PBEsol and LDA are each relaxed again in that functional, on its own lattice, and HSE06's are single points on the r²SCAN+rVV10 structures. Energies, gaps and charges are taken on four k-points that include Γ, after a search for lower electronic states, which also tries spin in the main method, and in the others if the gap is narrow. A gap is between the last filled and the first empty level there, a defect's included. The smooth cutoff is centred at 570 eV, or 510 eV in HSE06. The cell's size and c/a are free, and it keeps its hexagonal or cubic shape. The cations are in one fixed quasi-random arrangement. Coordinations are Hoppe's effective ones, with their weighted bond lengths. The layered structure is the wurtzite's own cell, relaxed with each column's mean buckling held at zero, so it needn't be a minimum. Rock salt and zinc blende have a quasi-random arrangement of their own. Two cells' levels are lined up by the mean electrostatic potential at their N atoms. There is no vibrational, surface or interface energy.", "known_errors": ["The checks against measurements give mean differences, for r²SCAN+rVV10 unless another method is named. Our marks were set beforehand. A value's is in brackets, and changes between compositions or stresses have to be within 50% of their size, with 80% going the right way.", "The lattice constant a, against AlScN and GaScN films: 0.8% off on 13 values (mark 1%); the changes are 31% off; 9 of 9 go the right way. This met our marks.", "The ratio c/a, against AlScN, AlBN, GaScN and ZnMgO films: 0.9% off on 20 values (mark 1.5%); the changes are 33% off; 12 of 12 go the right way. This met our marks.", "The HSE06 gap, against AlScN, AlBN, AlYN and ZnMgO films: 12% off on 13 values (mark 10%); the changes are 39% off; 7 of 8 go the right way. This missed our marks.", "The dopant's share past which rock salt is lower than wurtzite, against where it first appears in films: 33% off on 4 values (mark 25%). This missed our marks. It's 49% against 35 to 40% in AlScN, 37% against 58% in ZnMgO, and 19% against 30% in AlCrN.", "Other dopants weren't checked, nor the effects of vacancies or strain.", "VASP's r²SCAN+rVV10 differs by 1% on 7 energies (of 339 meV per formula unit on average).", "In undoped crystals, on 33 energies (of 350 meV per formula unit on average), the differences from the RPA are 3% for r²SCAN+rVV10, 5% for r²SCAN, 9% for PBEsol, 6% for LDA and 4% for HSE06.", "A doped cell's stress-free phases are searched twice, the second time harder. So a lower form may remain.", "Another quasi-random arrangement of the dopants changed 36 energies between phases by 5% on average, and 27 meV per formula unit at most."], "energy_over_the_wurtzite_phase_meV_per_formula_unit": {"layered hexagonal (held flat)": {"r²SCAN+rVV10": 460.3, "r²SCAN": 466.4, "PBEsol": 433.5, "LDA": 450.3, "HSE06": 463.3, "methods_agree_on_the_sign": "yes"}, "rock salt": {"r²SCAN+rVV10": 803.3, "r²SCAN": 857.7, "PBEsol": 767.1, "LDA": 784.8, "HSE06": 865.6, "methods_agree_on_the_sign": "yes"}, "zinc blende": {"r²SCAN+rVV10": -11.8, "r²SCAN": -11.2, "PBEsol": -13.0, "LDA": -14.7, "HSE06": -6.7, "methods_agree_on_the_sign": "yes"}}, "lowest_of_these": {"r²SCAN+rVV10": "zinc blende", "r²SCAN": "zinc blende", "PBEsol": "zinc blende", "LDA": "zinc blende", "HSE06": "zinc blende"}, "changes": {"from": "GaN, stress-free", "the layered hexagonal (held flat) phase's energy over the wurtzite phase's, in meV per formula unit": {"r²SCAN+rVV10": -29.9, "r²SCAN": -29.0, "PBEsol": -34.6, "LDA": -36.7, "HSE06": -26.4, "methods_agree_on_the_sign": "yes"}, "the rock salt phase's energy over the wurtzite phase's, in meV per formula unit": {"r²SCAN+rVV10": -88.0, "r²SCAN": -89.4, "PBEsol": -93.4, "LDA": -95.8, "HSE06": -89.5, "methods_agree_on_the_sign": "yes"}, "the zinc blende phase's energy over the wurtzite phase's, in meV per formula unit": {"r²SCAN+rVV10": -25.5, "r²SCAN": -25.2, "PBEsol": -24.6, "LDA": -25.5, "HSE06": -25.6, "methods_agree_on_the_sign": "yes"}, "the wurtzite phase's gap, in eV": {"r²SCAN+rVV10": -1.15, "r²SCAN": -1.14, "PBEsol": -1.09, "LDA": -1.14, "HSE06": -1.09, "methods_agree_on_the_sign": "yes"}, "the wurtzite phase's last filled and first empty levels, in eV": {"HSE06": [0.89, -0.2]}}, "phases": {"wurtzite": {"search": "PET-MAD relaxed 51 starts, of which 51 kept this phase, and r²SCAN+rVV10 refined 2.", "r²SCAN+rVV10": {"a_A": 3.181, "c_A": 5.183, "c_over_a": 1.63, "mean_u": 0.3762, "least_and_most_buckling_of_a_column_A": [0.58, 0.7], "volume_per_cation_site_A3": 22.7, "by_element": {"Ga": {"coordination": 3.9, "bond_A": 1.94, "bader_charge_e": 1.67}, "Zn": {"coordination": 3.9, "bond_A": 2.012, "bader_charge_e": 1.12}, "Ge": {"coordination": 3.9, "bond_A": 1.875, "bader_charge_e": 2.07}, "N": {"coordination": 3.9, "bond_A": 1.937, "bader_charge_e": -1.65}}}, "r²SCAN": {"a_A": 3.188, "c_A": 5.195}, "PBEsol": {"a_A": 3.186, "c_A": 5.194}, "LDA": {"a_A": 3.155, "c_A": 5.148}, "gap_eV": {"r²SCAN+rVV10": 1.22, "r²SCAN": 1.22, "PBEsol": 0.8, "LDA": 0.99, "HSE06": 2.17}}, "layered hexagonal (held flat)": {"r²SCAN+rVV10": {"a_A": 3.306, "c_A": 4.7, "c_over_a": 1.421, "mean_u": 0.5, "least_and_most_buckling_of_a_column_A": [0.0, 0.0], "volume_per_cation_site_A3": 22.24, "by_element": {"Ga": {"coordination": 3.5, "bond_A": 1.938, "bader_charge_e": 1.7}, "Zn": {"coordination": 3.4, "bond_A": 1.997, "bader_charge_e": 1.15}, "Ge": {"coordination": 3.9, "bond_A": 1.902, "bader_charge_e": 2.1}, "N": {"coordination": 3.5, "bond_A": 1.938, "bader_charge_e": -1.67}}}, "r²SCAN": {"a_A": 3.307, "c_A": 4.741}, "PBEsol": {"a_A": 3.311, "c_A": 4.72}, "LDA": {"a_A": 3.281, "c_A": 4.673}, "gap_eV": {"r²SCAN+rVV10": 1.09, "r²SCAN": 1.1, "PBEsol": 0.66, "LDA": 0.84, "HSE06": 2.03}, "last_filled_and_first_empty_levels'_shifts_from_the_wurtzite_phase_eV": {"HSE06": [0.05, -0.09]}}, "rock salt": {"search": "PET-MAD relaxed 51 starts, of which 51 kept this phase, and r²SCAN+rVV10 refined 2.", "r²SCAN+rVV10": {"a_A": 4.221, "volume_per_cation_site_A3": 18.8, "by_element": {"Ga": {"coordination": 5.9, "bond_A": 2.105, "bader_charge_e": 1.75}, "Ge": {"coordination": 5.9, "bond_A": 2.03, "bader_charge_e": 2.12}, "Zn": {"coordination": 5.9, "bond_A": 2.18, "bader_charge_e": 1.22}, "N": {"coordination": 5.8, "bond_A": 2.1, "bader_charge_e": -1.73}}}, "r²SCAN": {"a_A": 4.23}, "PBEsol": {"a_A": 4.232}, "LDA": {"a_A": 4.192}, "gap_eV": {"r²SCAN+rVV10": 0.54, "r²SCAN": 0.55, "PBEsol": 0.08, "LDA": 0.04, "HSE06": 1.4}, "last_filled_and_first_empty_levels'_shifts_from_the_wurtzite_phase_eV": {"HSE06": [-0.19, -0.96]}}, "zinc blende": {"search": "PET-MAD relaxed 51 starts, of which 51 kept this phase, and r²SCAN+rVV10 refined 2.", "r²SCAN+rVV10": {"a_A": 4.493, "volume_per_cation_site_A3": 22.68, "by_element": {"Ga": {"coordination": 3.9, "bond_A": 1.941, "bader_charge_e": 1.66}, "Ge": {"coordination": 4.0, "bond_A": 1.876, "bader_charge_e": 2.06}, "Zn": {"coordination": 3.9, "bond_A": 2.01, "bader_charge_e": 1.11}, "N": {"coordination": 3.9, "bond_A": 1.937, "bader_charge_e": -1.63}}}, "r²SCAN": {"a_A": 4.503}, "PBEsol": {"a_A": 4.501}, "LDA": {"a_A": 4.459}, "gap_eV": {"r²SCAN+rVV10": 1.52, "r²SCAN": 1.52, "PBEsol": 1.1, "LDA": 1.31, "HSE06": 2.47}, "last_filled_and_first_empty_levels'_shifts_from_the_wurtzite_phase_eV": {"HSE06": [-0.36, -0.06]}}}, "r²SCAN+rVV10_structure_of_the_wurtzite_phase": {"cell_A": [[9.542, 0.0, 0.0], [0.0, 11.018, 0.0], [0.0, 0.0, 10.367]], "fractional_positions": {"Ga": "0.9972 0.9965 0.9984; 0.1689 0.2465 0.0012; 0.0035 0.1652 0.2503; 0.0008 0.9994 0.5024; 0.1698 0.2476 0.5036; 0.0021 0.1662 0.7493; 0.1669 0.4146 0.7458; 0.9962 0.6673 0.2496; 0.1681 0.9207 0.2499; 0.0025 0.4993 0.5037; 0.9985 0.6670 0.7473; 0.1693 0.9178 0.7485; 0.3305 0.1642 0.2495; 0.4963 0.4160 0.2506; 0.4970 0.2464 0.5045; 0.3326 0.5010 0.9993; 0.5021 0.7519 0.9924; 0.5015 0.9228 0.2526; 0.5037 0.7562 0.5040; 0.4989 0.9168 0.7517; 0.8345 0.2480 0.9970; 0.6652 0.1656 0.2506; 0.6649 0.0013 0.5020; 0.8342 0.2459 0.5019; 0.6622 0.1678 0.7483; 0.8325 0.4157 0.7464; 0.6657 0.5003 0.9960; 0.8301 0.9202 0.2526; 0.6658 0.4995 0.5038; 0.8329 0.7542 0.5030; 0.6664 0.6664 0.7499; 0.8331 0.9194 0.7524", "Zn": "0.1679 0.4121 0.2516; 0.3380 0.9995 0.9978; 0.3358 0.0018 0.5045; 0.3357 0.1645 0.7495; 0.5005 0.4148 0.7485; 0.3364 0.6687 0.7474; 0.6658 0.9994 0.9980; 0.8272 0.7551 0.9971", "Ge": "0.0011 0.4997 0.9976; 0.1695 0.7489 0.9953; 0.1617 0.7525 0.5013; 0.4980 0.2512 0.9985; 0.3345 0.6645 0.2478; 0.3298 0.4963 0.5046; 0.8350 0.4159 0.2494; 0.6690 0.6673 0.2529", "N": "0.9986 0.9977 0.1884; 0.1653 0.2456 0.1862; 0.0012 0.1661 0.4373; 0.1696 0.4203 0.4437; 0.0013 0.0005 0.6879; 0.1608 0.2523 0.6879; 0.0012 0.1660 0.9389; 0.1616 0.4192 0.9408; 0.9894 0.5013 0.1816; 0.1710 0.7447 0.1843; 0.0035 0.6666 0.4377; 0.1601 0.9060 0.4353; 0.9986 0.5008 0.6893; 0.1595 0.7506 0.6783; 0.0106 0.6602 0.9407; 0.1602 0.9049 0.9387; 0.3338 0.9971 0.1938; 0.5009 0.2529 0.1842; 0.3331 0.1731 0.4337; 0.4938 0.4234 0.4379; 0.3329 0.9928 0.6931; 0.5049 0.2489 0.6840; 0.3389 0.1757 0.9456; 0.4982 0.4148 0.9491; 0.3374 0.5078 0.1893; 0.5017 0.7428 0.1935; 0.3263 0.6649 0.4341; 0.5064 0.9135 0.4357; 0.3279 0.4995 0.6799; 0.5074 0.7504 0.6844; 0.3285 0.6674 0.9452; 0.5014 0.9104 0.9356; 0.6674 0.0024 0.1932; 0.8332 0.2571 0.1889; 0.6668 0.1701 0.4364; 0.8357 0.4175 0.4304; 0.6680 0.0014 0.6882; 0.8342 0.2501 0.6886; 0.6617 0.1803 0.9387; 0.8399 0.4205 0.9399; 0.6720 0.5020 0.1937; 0.8267 0.7484 0.1970; 0.6677 0.6646 0.4331; 0.8338 0.9178 0.4403; 0.6742 0.5028 0.6854; 0.8341 0.7506 0.6885; 0.6613 0.6605 0.9372; 0.8376 0.9200 0.9344"}}, "run_times": ["one phase's search with PET-MAD, and its r²SCAN+rVV10 relaxations in our DFT code, 6 runs (96 atoms): 115 to 258 s each on 8 vCPUs (AMD EPYC 9755, Intel Xeon).", "one route's r²SCAN+rVV10 relaxations and elastic bands in our DFT code, with starts and steps from PET-MAD (96 atoms): 904 s on 8 vCPUs (AMD EPYC 9755).", "r²SCAN+rVV10 single points in our DFT code, with a search for lower electronic states and Bader charges (96 atoms): 666 s on 8 vCPUs (AMD EPYC 9755).", "the phases, bands and saddle relaxed again in r²SCAN, in our DFT code, with steps from PET-MAD (96 atoms): 744 s on 8 vCPUs (AMD EPYC 9755).", "r²SCAN single points in our DFT code, with a search for lower electronic states (96 atoms): 256 s on 8 vCPUs (AMD EPYC 9755).", "the phases, bands and saddle relaxed again in PBEsol, in our DFT code, with steps from PET-MAD (96 atoms): 1,004 s on 8 vCPUs (AMD EPYC 9755).", "PBEsol single points in our DFT code, with a search for lower electronic states (96 atoms): 370 s on 8 vCPUs (AMD EPYC 9755).", "the phases, bands and saddle relaxed again in LDA, in our DFT code, with steps from PET-MAD (96 atoms): 435 s on 8 vCPUs (AMD EPYC 9755).", "LDA single points in our DFT code, with a search for lower electronic states (96 atoms): 157 s on 8 vCPUs (AMD EPYC 9755).", "HSE06 single points in our DFT code, with a search for lower electronic states (96 atoms): 126 s on one H100."]}